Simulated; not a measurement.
{"formula": "InGe2TaO8", "space_group": "I-4m2", "property": "band gap under pressure", "method": {"name": "r²SCAN, from cells of slightly less and more volume with the shape and atoms relaxed, at 0 K", "program": "dft", "known_error": "In our tests of r²SCAN on nine mostly stiff crystals without moments, the gap's dE/d ln V was on average 1.0 eV from the measured one and its dE/dP 7 meV per GPa, though a soft crystal's error per GPa can be many times that."}, "notes": ["The slopes leave out spin–orbit coupling, which can change them.", "The remaining notes are on the crystal's structure and ground state.", "In a wide-gap oxide of Ti, V, Nb, Ta, Mo or W, the gap in r²SCAN is typically 0 to 15% below the measured edge of absorption, by our tests."], "caution": "Some of these results are doubtful; see the notes after them.", "values": {"gap_slope_with_pressure_meV_per_GPa": null, "gap_slope_with_log_volume_eV": null, "least_direct_gap_slope_with_log_volume_eV": -9.33, "hydrostatic_bulk_modulus_GPa": 220}, "structure": {"cell": {"a": 6.61, "c": 6.259}, "sites": [["In", "2a", 0, 0, 0], ["Ge", "2b", 0, 0, 0.5], ["Ge", "2c", 0, 0.5, 0.25], ["Ta", "2d", 0, 0.5, 0.75], ["O", "8i", 0.199, 0, 0.317], ["O", "8i", 0.3191, 0, 0.9537]], "relaxed_in": "r²SCAN", "starting_structure": "a calculated one from the Alexandria database"}, "ground_state": {"method": "r²SCAN", "program": "dft", "energy_above_hull_meV_per_atom": 92, "band_gap_eV": 4.19, "band_gap_with_spin_orbit_eV": 4.19, "magnetic_order": "none"}, "notes_on_the_results": {"notes": ["With 2% less and more volume (steps of 0.02 in ln V), and the shape and atoms relaxed, the pressure changes by +4.61 and −4.18 GPa, which is a bulk modulus of 220 GPa. Each 1% of volume changes a by 0.39% and c by 0.22%.", "The r²SCAN gap changes by +152 meV when squeezed and by −189 meV when stretched. Those make no single slope, as the top of the valence bands moves to another k-point when squeezed. The squeezed side alone gives a dE/d ln V of −7.61 eV and the stretched side −9.44, and neither counts as a result.", "The least direct gap changes by +188 meV when squeezed and by −186 meV when stretched, so its dE/d ln V is −9.33 eV and its dE/dP is 42.4 meV per GPa."]}, "run_times": {"this_property": ["r²SCAN relaxation in a fixed cell, 5 runs (12 atoms, 256 k-points): from 8 s (1 step) to 14 s (2 steps) on 16 vCPUs (Intel Xeon), summing to 57 s.", "r²SCAN single point with band energies, 3 runs (12 atoms, 4×4×4 k-mesh): from 17 s (bands at 38 k-points) to 18 s (bands at 40 k-points) on 4 vCPUs (Intel Xeon), summing to 52 s.", "Together these used 19 vCPU-minutes."]}}